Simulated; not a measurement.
{"formula": "AuNb2S4", "space_group": "P3m1", "property": "Mössbauer parameters", "of": {"nucleus": "197Au"}, "method": {"name": "r²SCAN+rVV10", "program": "dft", "known_error": "Those of linear gold(I) were 11 to 38% too small, and those of square-planar gold(III) up to 1.9 mm/s off, most of all where the measured one is near zero."}, "notes": ["Spin–orbit coupling is left out, which can move the gradients at and beside Au. In our tests it moved some heavy elements' by next to nothing, and Bi's in Bi₂Se₃ by over half."], "values": {"sites": {"Au": {"isomer_shift_mm_per_s": null, "quadrupole_splitting_mm_per_s": -2.17, "Vzz_1e21_V_per_m2": -20.5, "asymmetry": 0, "Vzz_axis": "along c (towards a neighbouring S)"}}}, "structure": {"cell": {"a": 3.372, "c": 13.306}, "sites": [["Au", "1a", 0, 0, 0], ["Nb", "1a", 0, 0, 0.2578], ["Nb", "1b", "1/3", "2/3", 0.7106], ["S", "1a", 0, 0, 0.5978], ["S", "1a", 0, 0, 0.8266], ["S", "1b", "1/3", "2/3", 0.1409], ["S", "1b", "1/3", "2/3", 0.3716]], "relaxed_in": "r²SCAN+rVV10", "starting_structure": "a guess, made by putting other elements into another crystal's structure, and relaxing or resizing it with learned potentials"}, "ground_state": {"method": "r²SCAN+rVV10", "program": "dft", "energy_above_hull_meV_per_atom": 90, "magnetic_order": "none"}, "notes_on_the_results": {"notes": ["The parameters are for atoms at rest. Velocities are for the γ ray of 77.3 keV. The splitting has the sign of eQVzz, for the ground level's tabulated quadrupole moment Q of +547 mb (Stone, IAEA, INDC(NDS)-0833, 2021).", "At Au the isomer shift comes out as −1.41 mm/s.", "By Löwdin's projections in the DFT code, Au's d orbitals hold 9.73 electrons, and dxy + dx²−y² − (dxz + dyz)/2 − dz² is +0.13, with z along the axis of Vzz. These counts move charge from anions to cations, so they compare only between sites with like neighbours, and to about 0.03 electron. A positive imbalance makes Vzz more positive, but uneven p orbitals, which aren't counted, often outweigh it.", "The isomer shift is against a source in Pt, from the density at the nucleus by a straight line that is fitted to the measured shifts of 12 sites. It misses those by nearly a fifth of their range, so the shift isn't given as a value."]}, "run_times": {"this_property": ["r²SCAN+rVV10 single point with electric field gradients (7 atoms, 3,888 k-points): 2.5 min on 4 vCPUs (Intel Xeon).", "r²SCAN+rVV10 single point with electric field gradients on a coarser k-mesh as a check (7 atoms, 1,805 k-points): 28 s on 4 vCPUs (Intel Xeon).", "r²SCAN+rVV10 single point (7 atoms, 900 k-points, spin-polarised): 78 s on 16 vCPUs (Intel Xeon).", "Together these used 32 vCPU-minutes."]}}